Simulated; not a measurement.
{"formula": "Ta2Pd9Au", "space_group": "P4/mmm", "property": "orbital make-up of the electronic states", "method": {"name": "r²SCAN, with Löwdin's projections of the states", "program": "our DFT code", "known_error": "In our tests on 61 crystals, our DFT code and VASP agreed within 0.05 eV on a centre and 1 point on a share nine times in ten, but another choice of orbitals often changes a share by 10 to 60% of itself, and typically moves a centre by 0.1 eV, or by 0.3 for an early metal's d and 0.7 for a metal's p."}, "notes": ["Our DFT code projects the states on free atoms' orbitals, made orthogonal by Löwdin's method, and our own script averages over energy, so counts and shares are approximate.", "A shell's centre is the mean energy of the middle 80% of its filled states, over all its element's atoms, and its marks are the means around their 10% and 90% points. Its count includes its share of the bonds, so a formally empty shell has one too.", "Energies are from the Fermi level, and states are counted down to −12 eV, or −17 for Ta 5d. A shell may have gaps between its marks, so its centre is a mean and needn't be a level. Weight in a distant band can pull a mark far out, and the centre too.", "Densities of states are of both spins, and are converged to about 5%, except beside narrow peaks and in dips. Those at the Fermi level are averaged over about 0.1 eV, so beside a steep edge they take in its tail.", "The rest of the states lies in shells that aren't named, such as most elements' outer s, or in no orbital, as between the atoms. Most metals' empty p shells aren't projected on, so their neighbours' counts and shares take in part of that weight.", "These states are calculated without spin–orbit coupling, which would split Au 5d and Ta 5d."], "structure": {"cell": {"a": 3.942, "c": 11.857}, "sites": [["Ta", "2g", 0, 0, 0.3262], ["Pd", "1c", 0.5, 0.5, 0], ["Pd", "2e", 0, 0.5, 0.5], ["Pd", "2h", 0.5, 0.5, 0.3388], ["Pd", "4i", 0, 0.5, 0.1763], ["Au", "1a", 0, 0, 0]], "relaxed_in": "r²SCAN", "starting_structure": "a calculated one from the Alexandria database"}, "values": {"filled_shells": {"Ta 5d": {"electrons_per_atom": 3.6, "centre_eV": -3.74, "lower_mark_eV": -5.9, "upper_mark_eV": -1.0}, "Pd 4d": {"electrons_per_atom": 9.2, "centre_eV": -3.44, "lower_mark_eV": -5.6, "upper_mark_eV": -1.3}, "Au 5d": {"electrons_per_atom": 9.7, "centre_eV": -3.98, "lower_mark_eV": -5.5, "upper_mark_eV": -1.6}}, "states_at_the_fermi_level_per_eV_per_atom": 0.2, "mean_states_per_eV_per_atom_in_ranges_from_the_fermi_level": {"−1.5 to 0 eV": 0.74, "−0.3 to 0 eV": 0.27, "0 to 0.3 eV": 0.18, "0 to 1.5 eV": 0.76}, "shares_at_the_fermi_level_percent": {"Pd 4d": 38, "Ta 5d": 26, "Au 5d": 8, "the rest": 28}, "states_at_the_fermi_level_per_eV_per_atom_of_its_element": {"Ta 5d": 0.31, "Pd 4d": 0.1, "Au 5d": 0.18}}, "ground_state": {"method": "r²SCAN", "program": "our DFT code", "energy_above_hull_meV_per_atom": 1, "magnetic_order": "none"}, "notes_on_the_results": {"notes": ["Within 1.5 eV of the Fermi level the density of states, per eV and atom and averaged over about 0.1 eV, is highest (1.38) at +1.15 eV. It stays above half of that from +0.58 to +1.43 eV. Within 1.5 eV of the Fermi level it is lowest (0.15) at +0.30 eV."]}, "run_times": {"this_property": ["Our DFT code, r²SCAN single point with density of states (12 atoms, 243 k-points, 1,734-point k-mesh for the density of states): 17 s on 16 vCPUs (AMD EPYC)."]}}